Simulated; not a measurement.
{"formula": "YBO2Se", "space_group": "Cmc2_1", "property": "orbital make-up of the electronic states", "method": {"name": "r²SCAN, with Löwdin's projections of the states", "program": "our DFT code", "known_error": "In our tests on 61 crystals, our DFT code and VASP agreed within 0.05 eV on a centre and 1 point on a share nine times in ten, but another choice of orbitals often changes a share by 10 to 60% of itself, and typically moves a centre by 0.1 eV, or by 0.3 for an early metal's d and 0.7 for a metal's p."}, "notes": ["Our DFT code projects the states on free atoms' orbitals, made orthogonal by Löwdin's method, and our own script averages over energy, so counts and shares are approximate.", "A shell's centre is the mean energy of the middle 80% of its filled states, over all its element's atoms, and its marks are the means around their 10% and 90% points. Its count includes its share of the bonds, so a formally empty shell has one too.", "Energies are from the valence-band top, and states are counted down to −12 eV. A shell may have gaps between its marks, so its centre is a mean and needn't be a level. Weight in a distant band can pull a mark far out, and the centre too.", "The shares of the highest filled and the lowest empty state are means over any states that are degenerate with them. Those within 0.3 eV can differ, since a flatter band nearby can outweigh that state.", "The rest of the states lies in shells that aren't named, such as most elements' outer s, or in no orbital, as between the atoms. Most metals' empty p shells aren't projected on, so their neighbours' counts and shares take in part of that weight.", "The d shell of Y is wide enough to take in part of the neighbours' states, so its weight in the filled states can be too high.", "These states are calculated without spin–orbit coupling, which would split Se 4p.", "The remaining notes are on the crystal's structure and ground state.", "The gap in r²SCAN is typically 20 to 30% too narrow, by our tests."], "caution": "Some of these results are doubtful; see the notes after them.", "values": {"filled_shells": {"Y 4d": {"electrons_per_atom": 1.5, "centre_eV": -3.24, "lower_mark_eV": -10.0, "upper_mark_eV": -0.9}, "B 2p": {"electrons_per_atom": 1.1, "centre_eV": -7.3, "lower_mark_eV": -10.4, "upper_mark_eV": -4.4}, "O 2p": {"electrons_per_atom": 4.9, "centre_eV": -5.43, "lower_mark_eV": -9.7, "upper_mark_eV": -3.4}, "Se 4p": {"electrons_per_atom": 4.8, "centre_eV": -1.33, "lower_mark_eV": -2.5, "upper_mark_eV": -0.6}}, "shares_within_0.3_eV_of_the_valence_band_top_percent": {"Se 4p": 86, "Y 4d": 10, "O 2p": 3, "the rest": 2}, "shares_within_0.3_eV_of_the_conduction_band_bottom_percent": {"Y 4d": 85, "Se 4p": 6, "B 2p": 3, "O 2p": 2, "the rest": 4}, "shares_of_the_highest_filled_state_percent": {"Se 4p": 88, "Y 4d": 7, "O 2p": 4, "the rest": 1}, "shares_of_the_lowest_empty_state_percent": {"Y 4d": 85, "Se 4p": 7, "B 2p": 4, "O 2p": 1, "the rest": 3}}, "structure": {"cell": {"a": 5.636, "b": 16.49, "c": 4.18}, "sites": [["Y", "4a", 0, 0.1805, 0], ["B", "4a", 0, 0.0403, 0.4118], ["O", "4a", 0, 0.0315, 0.0808], ["O", "4a", 0, 0.116, 0.5155], ["Se", "4a", 0, 0.3101, 0.5077]], "relaxed_in": "r²SCAN", "starting_structure": "a calculated one from the Open Quantum Materials Database"}, "ground_state": {"method": "r²SCAN", "program": "our DFT code", "energy_above_hull_meV_per_atom": 0, "magnetic_order": "none"}, "notes_on_the_results": {"notes": ["What a shell has below the lowest energy that is counted, as in the 2s bands of N, O and F, is left out, so its count can be short. That limit may run through a band here, so the marks and centres of B 2p may depend on it."]}, "run_times": {"this_property": ["Our DFT code, r²SCAN single point with density of states (10 atoms, 150 k-points, 1,573-point k-mesh for the density of states): 41 s on 16 vCPUs (AMD EPYC)."]}}